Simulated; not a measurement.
{"formula": "Cs2UF6", "space_group": "Immm", "property": "magnetic ordering temperature, exchange couplings and magnons", "method": {"name": "r²SCAN+U (U = 1 eV on uranium) fit to collinear orders' energies, with a classical Monte Carlo", "program": "The DFT code and UppASD 6.0.2", "known_error": "Our tests had too few crystals with such spins to give its error."}, "notes": ["These values belong to the calculated collinear order, which may well not be the real one, and another order would have others.", "The couplings are from the energies of collinear orders, with the relaxed crystal held. 16 runs were made, in cells of up to 36 atoms. The k-meshes have 12 to 36 points.", "The Curie–Weiss temperature is much rougher than an ordering temperature, and can have the wrong sign where couplings compete.", "With the same couplings, quantum spins S would have mean-field and Curie–Weiss temperatures (S + 1)/S times as large as these classical ones.", "With a U the couplings and magnons may still be too strong. Classical spins order too low, which can hide that in the temperature.", "The remaining notes are on the crystal's structure and ground state.", "The ground state's moments on uranium are the spins alone, without the orbital moments that spin–orbit coupling brings. The real moments on uranium, and their order, may be quite different, or they may vanish.", "In our tests on UO₂, CeO₂ and CeF₃, the gap in r²SCAN+U was about 1 to 3 eV too narrow (against the measured gaps in Chen and Kaltsoyannis, J. Phys. Chem. C 126, 11426, 2022; Lukens et al., Chemical Science, 2023; and Itoh et al., Journal of Luminescence, 2009).", "With spin–orbit coupling a gap in r²SCAN+U is usually too narrow, so it needn't be nearer the real one than the gap without.", "r²SCAN+U can choose the wrong magnetic order, or give one to a crystal that really has none."], "caution": "Some of these results are doubtful; see the notes after them.", "structure": {"cell": {"a": 4.186, "b": 6.902, "c": 13.223}, "sites": [["Cs", "4i", 0, 0, 0.3357], ["U", "2a", 0, 0, 0], ["F", "4h", 0, 0.3221, 0.5], ["F", "8l", 0, 0.2019, 0.1299]], "relaxed_in": "r²SCAN+U (U = 1 eV on uranium)", "starting_structure": "a guess, made by putting other elements into another crystal's structure, and relaxing or resizing it with learned potentials"}, "values": {"curie_temperature_K": null}, "ground_state": {"method": "r²SCAN+U", "program": "dft", "energy_above_hull_meV_per_atom": 8, "magnetic_order": "ferromagnetic", "kind_of_order_is_decided_in_this_method": false}, "notes_on_the_results": {"notes": ["Because of the f moments of U, none of the figures below is given as a value.", "They are fitted to E = −Σ J e·e over pairs of unit vectors, so a positive J favours parallel spins. There are 5 couplings, out to 8.4 Å, which take in those of longer bonds. Of the couplings, 1 is too small to tell from none, and taken as none. The fit misses the energies by 0.00 meV per spin, where those energies span 0.21 meV per spin. The spins are U 2.0 μB, by the orders' net moments. Spin–orbit coupling is left out, and the functional describes the f moments of U badly, so what follows may be far from the truth.", "The chief couplings in meV, each with the first atom's number of such neighbours: U–U +0.10 (2 at 4.19 Å), 0.00 (8 at 7.75 Å), 0.00 (4 at 8.07 Å), 0.00 (2 at 8.37 Å).", "All of one atom's couplings add up to: U +0.21 meV.", "In the model this order is stable against every small turn, so no spiral, canting or other order lies lower.", "In a classical Monte Carlo (UppASD) it orders at 0.14 K, against 0.81 K in mean field. Its couplings of over a twentieth of the strongest join the spins only into chains. The Monte Carlo's figure then rests on what little holds the order together, and on the shape of the sample that was simulated, so it isn't given as a value. Whether and where the real crystal orders would also depend on quantum fluctuations and on the anisotropy, which is left out. The Curie–Weiss temperature is +0.81 K for these classical spins.", "Magnons, by UppASD's linear spin-wave theory without anisotropy: their band is 0.42 meV wide, and the stiffness D of ħω = Dq² is 0.14 meV Å², the geometric mean of three principal values that run from 0.04 to 1.8. That is an exchange stiffness A of 0.00 pJ/m.", "The remaining notes are on the crystal's structure and ground state.", "The crystal lies 8 meV per atom above another structure of this formula, one built by analogy with a form of Rb₂UF₆, in space group Cmcm.", "The magnetic order is undecided, since the lowest states are too close to rank with confidence."]}, "run_times": {"this_property": ["r²SCAN+U single point, 8 runs (18 atoms, spin-polarised): from 41 s (3×3×3 k-mesh) to 80 s (36 k-points) on 4 vCPUs (Intel Xeon), summing to 7.9 min.", "r²SCAN+U single point, 8 runs (36 atoms, spin-polarised): from 32 s (15 k-points) to 71 s (24 k-points) on 16 vCPUs (Intel Xeon), summing to 6.6 min.", "UppASD, classical Heisenberg Monte Carlo temperature scan with the model's ground state and spin waves (1 spin and 8 couplings per cell, supercells of some thousands of spins): 16 s on 16 vCPUs (Intel Xeon).", "Together these used 2.4 vCPU-hours."]}}